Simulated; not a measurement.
{"material": "amorphous SiO₂/largely crystalline HfO₂ with an oxide layer of 50% C and 50% Ta", "family": "dipole layers between amorphous silica and largely crystalline hafnia", "design": {"dopant": "Ta", "codopant": "C", "share": 50}, "added_cations_1e14_per_cm2": {"C": 3.63, "Ta": 3.63}, "method": "Learned potentials made this structure. NEP89 quenched the two films, and PET-MAD relaxed them, and then, with every mass set to 25 u, melted the middle of the stack at 5000 K, held it at 3200 K for 4.5 ps, cooled it to 1400 K in 9 ps and then to 100 K, and relaxed it. r²SCAN at 500 eV (PAW, Γ point, dipole correction) then relaxed it for up to 12 steps, towards 0.12 eV/Å. Atoms tagged 0 stayed where the potentials put them, and those tagged 2 moved as one body. The undoped stacks' and crystalline oxides' values were calculated beforehand in the DFT code, with the same PAW files. A threshold shift is the vacuum step of a blank, which is the same stack with a layer of HfO₂, less this stack's. In trials with C alone, no chain of bonds joined the silica to the hafnia in 12 of 16 cells. The shift of such a cell is that of two separate faces with the oxide between them, and not of a bonded gate stack. About half of the carbon was free CO₂.", "check_against_measurements": "This method missed its check: for six elements, differences between mean shifts were 0.32 V off, where 0.25 was allowed and predicting no change gives 0.44. That supports a large change's direction, and not its size. The other quantities are unchecked.", "limits": "There is no silicon channel, gate metal or fixed charge, and the layer was put at the interface by hand. The potentials have no explicit long-range electrostatics. PET-MAD's energies favour large dipoles more than r²SCAN's do, so it probably exaggerates differences between layers. The slab's free faces can set its gap. The melt's height is fixed by an assumed volume for each oxide, which the added thickness mostly repeats.", "note": "This is one small glass. Its step scatters from glass to glass by 0.6 to 1.2 V, depending on the layer, so only the mean of many is a prediction. A state's shares are as the DFT code divides it among the atoms, and another division would give other shares.", "zero_of_the_shifts": "The blank only adds HfO₂ to HfO₂, which should shift nothing, yet its vacuum step lies 0.26 ± 0.05 V from that of the stack with no layer, for an unknown cause. So the zero of these shifts is unsure by about that much, and those from the blank were mostly more negative than the measured ones.", "threshold_shift_of_all_cells_V": {"mean": -0.28, "standard_error": 0.088, "cells": 122, "mean_from_the_stack_with_no_layer": -0.017}, "r2SCAN": {"vacuum_step_hafnia_less_silica_eV": 0.523, "slab_gap_eV": 3.065, "highest_filled_state_shares": {"O": 0.95, "Si": 0.0, "Hf": 0.05, "Ta": 0.0, "C": 0.0}, "lowest_empty_state_shares": {"O": 0.38, "Si": 0.01, "Hf": 0.02, "Ta": 0.54, "C": 0.05}, "threshold_shift_V": -1.521, "largest_force_left_eV_per_angstrom": 0.13, "dopants": {"C": {"effective_coordination_number": 2.43, "oxygen_bond_angstrom": 1.219, "share_of_its_oxygens_on_Si": 0.2, "share_of_its_oxygens_on_Hf": 0.2}, "Ta": {"effective_coordination_number": 4.36, "oxygen_bond_angstrom": 1.9, "share_of_its_oxygens_on_Si": 0.28, "share_of_its_oxygens_on_Hf": 0.5}}, "Si_O_Si_bridges": 44, "oxygens_on_one_Si": 8, "O_O_bonds": 0}, "structure_from_the_learned_potentials": {"cell_angstrom": [10.5, 10.5, 30.0], "elements": "O O Si Si Si Si O Si O O O Si O O O O O O O O Si Si Si Si O O O O O O O Si O O O O O O Si O Si O O O Si Si Si Si O O Si Si Si O O O Si O O O O O O Si Si Si O O O O O O Hf O O O Hf O Hf O O Hf Hf O Hf O O O O Hf O Hf Hf O O O O O O O O O O O O O O O O Hf O O Hf Hf O Hf O O O O Hf Hf Hf O Hf Hf Hf Hf O O O O O O Hf O O O O Hf Hf O O Hf Ta O O C C O Ta C O O O O O O O O O O O C Ta O O Ta O O", "tags": "01000011111001110101001001000010001001101101101111101111101100010011000011211122222122212221112211222121211111121222211212121221121122211211212111111111111111111111111111", "positions_angstrom": [[1.488, 1.186, 6.89], [3.711, 1.329, 10.045], [5.208, 3.607, 6.234], [2.001, 6.512, 8.455], [0.108, 1.765, 7.585], [2.524, 10.424, 6.664], [8.862, 3.073, 11.004], [9.043, 0.464, 12.05], [2.152, 5.484, 12.538], [3.34, 3.106, 11.852], [7.817, 1.134, 12.852], [10.142, 4.735, 7.885], [2.964, 9.984, 8.183], [10.004, 8.537, 9.817], [4.853, 9.507, 10.041], [9.412, 9.584, 12.797], [0.076, 7.246, 5.091], [8.299, 7.188, 13.21], [6.92, 10.474, 6.103], [6.142, 9.602, 12.372], [5.449, 0.636, 6.437], [6.545, 5.991, 6.376], [5.937, 5.83, 11.507], [3.738, 6.014, 6.099], [5.057, 3.62, 7.851], [6.8, 3.62, 9.467], [7.717, 6.801, 5.62], [5.443, 2.107, 5.757], [2.614, 6.814, 5.267], [1.752, 9.341, 5.732], [1.923, 7.223, 9.918], [5.653, 4.68, 8.914], [9.348, 0.839, 7.075], [1.266, 7.563, 7.459], [7.36, 8.344, 10.453], [9.539, 5.99, 7.064], [3.376, 6.123, 7.684], [2.9, 0.359, 12.377], [8.072, 4.232, 10.205], [9.103, 8.836, 6.206], [3.798, 1.6, 11.637], [0.144, 1.868, 9.229], [10.342, 3.314, 7.104], [10.402, 1.312, 11.87], [6.319, 0.552, 13.052], [9.23, 7.217, 6.02], [1.979, 3.853, 12.337], [5.895, 8.743, 11.026], [4.97, 5.178, 10.299], [9.179, 4.69, 9.149], [10.359, 2.484, 10.73], [4.172, 0.146, 9.062], [0.81, 8.122, 10.663], [5.236, 1.512, 12.347], [7.48, 5.503, 11.029], [0.254, 7.406, 12.04], [9.625, 8.046, 13.164], [7.96, 9.428, 8.3], [0.939, 3.611, 11.108], [8.555, 0.138, 10.536], [6.523, 4.466, 5.808], [3.907, 4.44, 5.671], [3.986, 0.092, 5.917], [8.511, 9.224, 9.77], [1.427, 7.761, 5.842], [8.323, 10.082, 6.873], [3.375, 1.964, 15.791], [7.857, 5.361, 15.411], [5.176, 6.732, 5.909], [1.083, 5.178, 8.495], [6.45, 5.825, 8.027], [5.37, 0.556, 8.056], [7.631, 1.631, 20.788], [3.927, 0.47, 19.135], [7.472, 4.259, 23.087], [9.087, 0.242, 21.298], [2.146, 9.748, 19.632], [5.661, 8.04, 20.852], [7.473, 8.04, 24.466], [0.478, 6.793, 22.884], [3.973, 4.264, 23.096], [5.723, 5.375, 23.37], [3.971, 8.042, 24.472], [0.448, 2.412, 16.322], [5.723, 0.131, 23.379], [0.473, 4.264, 23.096], [9.222, 1.494, 24.859], [5.942, 2.735, 20.314], [2.222, 1.498, 24.866], [3.972, 2.794, 24.49], [5.723, 1.496, 24.856], [0.452, 7.061, 20.791], [5.54, 9.522, 19.396], [2.152, 5.654, 21.134], [2.223, 9.191, 24.903], [2.223, 3.943, 24.909], [0.42, 0.387, 18.796], [0.402, 3.226, 19.199], [9.219, 3.939, 24.908], [0.476, 9.518, 23.086], [3.965, 1.545, 22.903], [3.797, 8.502, 19.184], [2.221, 6.748, 24.85], [2.344, 4.395, 17.363], [7.471, 1.541, 22.901], [5.725, 4.069, 17.369], [0.906, 5.467, 14.942], [5.62, 5.562, 21.272], [7.413, 5.482, 19.378], [5.53, 4.553, 19.598], [7.51, 8.651, 19.274], [3.961, 6.794, 22.886], [9.298, 9.66, 19.653], [0.475, 8.041, 24.471], [5.725, 9.187, 24.898], [2.223, 0.137, 23.384], [7.473, 9.514, 23.08], [0.49, 8.499, 19.3], [8.201, 0.858, 19.028], [3.971, 9.518, 23.086], [7.498, 7.064, 20.749], [0.473, 2.794, 24.491], [4.072, 1.613, 20.746], [9.224, 6.744, 24.838], [9.823, 1.784, 17.797], [9.223, 5.374, 23.37], [2.222, 5.381, 23.375], [3.84, 7.059, 20.755], [5.79, 0.304, 21.073], [5.726, 3.94, 24.909], [3.712, 4.829, 15.1], [3.511, 3.323, 19.964], [5.721, 6.747, 24.837], [0.474, 1.546, 22.904], [7.473, 2.792, 24.487], [2.396, 0.443, 21.2], [5.99, 10.022, 17.446], [9.222, 9.184, 24.896], [2.188, 8.242, 21.08], [1.698, 3.719, 15.634], [9.224, 0.131, 23.379], [9.209, 8.138, 21.062], [7.471, 6.787, 22.882], [2.04, 4.504, 19.247], [1.579, 6.746, 13.865], [5.306, 7.33, 11.465], [8.798, 3.18, 20.848], [2.34, 9.684, 12.195], [3.227, 0.825, 16.009], [1.6, 3.15, 13.706], [6.969, 6.519, 14.502], [6.218, 3.49, 16.481], [6.629, 2.867, 15.615], [3.171, 7.003, 14.916], [3.963, 5.755, 19.197], [0.133, 7.911, 14.418], [3.078, 10.208, 16.221], [1.622, 9.541, 11.092], [5.983, 5.513, 13.091], [5.2, 6.442, 15.511], [0.28, 5.741, 19.207], [6.119, 0.355, 14.645], [7.328, 8.273, 15.458], [4.041, 6.018, 15.188], [9.306, 4.4, 19.535], [2.471, 8.778, 13.024], [8.616, 3.442, 18.068], [7.138, 10.027, 16.037], [8.696, 0.409, 16.481], [9.229, 5.676, 21.209]]}, "structure_after_r2SCAN": {"cell_angstrom": [10.5, 10.5, 30.0], "elements": "O O Si Si Si Si O Si O O O Si O O O O O O O O Si Si Si Si O O O O O O O Si O O O O O O Si O Si O O O Si Si Si Si O O Si Si Si O O O Si O O O O O O Si Si Si O O O O O O Hf O O O Hf O Hf O O Hf Hf O Hf O O O O Hf O Hf Hf O O O O O O O O O O O O O O O O Hf O O Hf Hf O Hf O O O O Hf Hf Hf O Hf Hf Hf Hf O O O O O O Hf O O O O Hf Hf O O Hf Ta O O C C O Ta C O O O O O O O O O O O C Ta O O Ta O O", "tags": "01000011111001110101001001000010001001101101101111101111101100010011000011211122222122212221112211222121211111121222211212121221121122211211212111111111111111111111111111", "positions_angstrom": [[1.488, 1.186, 6.89], [3.682, 1.302, 10.067], [5.208, 3.607, 6.234], [2.001, 6.512, 8.455], [0.108, 1.765, 7.585], [2.524, 10.424, 6.664], [8.837, 3.038, 10.991], [8.993, 0.379, 12.09], [2.069, 5.333, 12.591], [3.25, 2.958, 12.028], [7.794, 1.043, 12.937], [10.142, 4.735, 7.885], [2.964, 9.984, 8.183], [9.984, 8.525, 9.822], [4.847, 9.486, 10.024], [9.398, 9.486, 12.778], [0.076, 7.246, 5.091], [8.23, 7.169, 13.351], [6.92, 10.474, 6.103], [6.156, 9.542, 12.348], [5.449, 0.636, 6.437], [6.545, 5.991, 6.376], [5.91, 5.794, 11.51], [3.738, 6.014, 6.099], [5.057, 3.62, 7.851], [6.811, 3.62, 9.438], [7.717, 6.801, 5.62], [5.443, 2.107, 5.757], [2.614, 6.814, 5.267], [1.752, 9.341, 5.732], [1.894, 7.204, 9.922], [5.653, 4.68, 8.914], [9.348, 0.839, 7.075], [1.266, 7.563, 7.459], [7.327, 8.27, 10.4], [9.539, 5.99, 7.064], [3.376, 6.123, 7.684], [2.936, 0.225, 12.399], [8.074, 4.218, 10.205], [9.103, 8.836, 6.206], [3.777, 1.506, 11.677], [0.114, 1.82, 9.221], [10.342, 3.314, 7.104], [10.343, 1.227, 11.852], [6.279, 0.477, 13.075], [9.23, 7.217, 6.02], [1.862, 3.709, 12.426], [5.88, 8.699, 11.006], [4.952, 5.134, 10.295], [9.186, 4.686, 9.154], [10.318, 2.41, 10.732], [4.172, 0.146, 9.062], [0.757, 8.056, 10.7], [5.256, 1.447, 12.29], [7.46, 5.476, 11.033], [0.158, 7.293, 12.021], [9.596, 7.957, 13.202], [7.96, 9.428, 8.3], [0.924, 3.504, 11.108], [8.464, 0.084, 10.577], [6.523, 4.466, 5.808], [3.907, 4.44, 5.671], [3.986, 0.092, 5.917], [8.482, 9.189, 9.778], [1.427, 7.761, 5.842], [8.323, 10.082, 6.873], [2.722, 1.679, 16.141], [7.894, 5.283, 15.42], [5.176, 6.732, 5.909], [1.083, 5.178, 8.495], [6.45, 5.825, 8.027], [5.37, 0.556, 8.056], [6.936, 1.545, 20.848], [3.249, 0.39, 19.161], [6.766, 4.159, 23.13], [8.367, 0.145, 21.333], [1.459, 9.65, 19.677], [4.973, 7.964, 20.876], [6.767, 7.94, 24.509], [-0.229, 6.694, 22.928], [3.266, 4.165, 23.14], [5.017, 5.276, 23.414], [3.265, 7.943, 24.515], [-0.136, 2.304, 16.361], [5.017, 0.032, 23.422], [-0.233, 4.164, 23.14], [8.516, 1.394, 24.902], [5.231, 2.658, 20.446], [1.516, 1.399, 24.909], [3.266, 2.695, 24.533], [5.017, 1.396, 24.9], [-0.255, 6.981, 20.844], [4.844, 9.434, 19.417], [1.457, 5.559, 21.164], [1.517, 9.092, 24.946], [1.516, 3.844, 24.953], [-0.223, 0.317, 18.862], [-0.274, 3.141, 19.228], [8.513, 3.84, 24.951], [-0.231, 9.418, 23.13], [3.259, 1.446, 22.946], [3.111, 8.403, 19.218], [1.515, 6.649, 24.893], [1.718, 4.32, 17.409], [6.765, 1.442, 22.944], [5.104, 3.606, 17.559], [0.712, 5.357, 14.938], [4.928, 5.485, 21.309], [6.71, 5.387, 19.399], [4.822, 4.442, 19.671], [6.821, 8.567, 19.274], [3.254, 6.694, 22.929], [8.599, 9.583, 19.683], [-0.232, 7.942, 24.514], [5.019, 9.087, 24.941], [1.517, 0.037, 23.427], [6.767, 9.414, 23.123], [-0.216, 8.417, 19.351], [7.55, 0.83, 19.065], [3.265, 9.419, 23.13], [6.799, 6.976, 20.793], [-0.234, 2.694, 24.534], [3.386, 1.512, 20.8], [8.518, 6.644, 24.882], [9.22, 1.735, 17.893], [8.516, 5.275, 23.414], [1.516, 5.282, 23.418], [3.15, 6.973, 20.804], [5.1, 0.202, 21.084], [5.02, 3.841, 24.952], [3.423, 4.438, 15.267], [2.81, 3.221, 20.006], [5.015, 6.647, 24.88], [-0.232, 1.446, 22.947], [6.766, 2.692, 24.53], [1.715, 0.34, 21.233], [5.325, 9.926, 17.426], [8.515, 9.085, 24.939], [1.492, 8.143, 21.12], [1.229, 3.512, 15.728], [8.518, 0.031, 23.423], [8.496, 8.056, 21.093], [6.765, 6.688, 22.926], [1.367, 4.431, 19.312], [1.549, 6.576, 13.944], [5.277, 7.291, 11.445], [8.098, 3.102, 20.854], [2.365, 9.554, 12.225], [2.393, 0.58, 16.385], [1.328, 3.022, 13.748], [6.872, 6.365, 14.578], [5.734, 3.253, 16.64], [6.266, 2.852, 15.707], [3.195, 6.654, 14.93], [3.274, 5.657, 19.242], [0.171, 7.866, 14.4], [2.078, 9.991, 16.582], [1.581, 9.456, 11.162], [5.919, 5.434, 13.073], [5.135, 5.823, 15.586], [-0.409, 5.651, 19.254], [5.919, 0.26, 14.629], [6.867, 8.078, 15.571], [3.928, 5.566, 15.274], [8.598, 4.335, 19.559], [2.534, 8.626, 13.014], [7.97, 3.387, 18.052], [6.626, 9.843, 16.151], [8.173, 0.172, 16.631], [8.518, 5.594, 21.233]]}, "run_times": ["melt and quench of 2 cells with the learned potential PET-MAD, 64 runs (170 atoms): 2,721 to 7,234 s each on 4 vCPUs (AMD EPYC, Intel Xeon).", "r²SCAN relaxation, 125 runs (170 atoms): 143 to 1,451 s each on 16 vCPUs (AMD EPYC, Intel Xeon).", "HSE06 single point, 4 runs (170 atoms): 526 to 774 s each on 16 vCPUs (AMD EPYC, Intel Xeon)."]}